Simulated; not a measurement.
{"formula": "EuBiSb", "space_group": "Cmcm", "property": "orbital make-up of the electronic states", "method": {"name": "r²SCAN+rVV10, with Löwdin's projections of the states", "program": "our DFT code", "known_error": "In our tests on 61 crystals, our DFT code and VASP agreed within 0.05 eV on a centre and 1 point on a share nine times in ten, but another choice of orbitals often changes a share by 10 to 60% of itself, and typically moves a centre by 0.1 eV, or by 0.3 for an early metal's d and 0.7 for a metal's p."}, "notes": ["Our DFT code projects the states on free atoms' orbitals, made orthogonal by Löwdin's method, and our own script averages over energy, so counts and shares are approximate.", "A shell's centre is the mean energy of the middle 80% of its filled states, over all its element's atoms, and its marks are the means around their 10% and 90% points. Its count includes its share of the bonds, so a formally empty shell has one too.", "Energies are from the Fermi level, and states are counted down to −12 eV, or −17 for Eu 5d, Bi 6s, Bi 6p, Sb 5s and Sb 5p. A shell may have gaps between its marks, so its centre is a mean and needn't be a level. Weight in a distant band can pull a mark far out, and the centre too.", "Densities of states are of both spins, and are converged to about 5%, except beside narrow peaks and in dips. Those at the Fermi level are averaged over about 0.1 eV, so beside a steep edge they take in its tail.", "The rest of the states lies in shells that aren't named, such as most elements' outer s, or in no orbital, as between the atoms. Most metals' empty p shells aren't projected on, so their neighbours' counts and shares take in part of that weight.", "The d shell of Eu is wide enough to take in part of the neighbours' states, so its weight in the filled states and at the Fermi level can be too high.", "These states are calculated without spin–orbit coupling, which would split Bi 6p, Eu 4f and Sb 5p.", "The remaining notes are on the crystal's structure and ground state.", "r²SCAN can make the volume of a compound of divalent Eu 5% too small."], "caution": "The crystal's structure or ground state is in some doubt; see the notes after the results.", "structure": {"cell": {"a": 4.705, "b": 17.167, "c": 4.443}, "sites": [["Eu", "4c", 0, 0.0991, 0.25], ["Bi", "4c", 0, 0.7454, 0.25], ["Sb", "4c", 0, 0.4402, 0.25]], "relaxed_in": "r²SCAN+rVV10", "starting_structure": "a calculated one, made by putting other elements into a structure from the Materials Project or the Crystallography Open Database and relaxing it with the learned potential PET-OMat"}, "values": {"filled_shells": {"Eu 5d": {"electrons_per_atom": 1.8, "centre_eV": null, "lower_mark_eV": null, "upper_mark_eV": -0.7}, "Eu 4f": {"electrons_per_atom": 6.8, "centre_eV": -0.44, "lower_mark_eV": -0.6, "upper_mark_eV": -0.3}, "Bi 6s": {"electrons_per_atom": 1.7, "centre_eV": -10.79, "lower_mark_eV": -12.4, "upper_mark_eV": -6.8}, "Bi 6p": {"electrons_per_atom": 3.2, "centre_eV": -2.46, "lower_mark_eV": -5.8, "upper_mark_eV": -0.8}, "Sb 5s": {"electrons_per_atom": 1.6, "centre_eV": -9.48, "lower_mark_eV": -11.1, "upper_mark_eV": -5.7}, "Sb 5p": {"electrons_per_atom": 3.3, "centre_eV": -2.94, "lower_mark_eV": -5.2, "upper_mark_eV": -1.1}}, "states_at_the_fermi_level_per_eV_per_atom": 0.43, "mean_states_per_eV_per_atom_in_ranges_from_the_fermi_level": {"−1.5 to 0 eV": 1.95, "−0.3 to 0 eV": 0.95, "0 to 0.3 eV": 0.43, "0 to 1.5 eV": 0.5}, "shares_at_the_fermi_level_percent": {"Eu 4f": 35, "Bi 6p": 26, "Eu 5d": 17, "Sb 5p": 17, "Bi 6s": 3, "Sb 5s": 1, "the rest": 2}, "states_at_the_fermi_level_per_eV_per_atom_of_its_element": {"Eu 5d": 0.21, "Eu 4f": 0.45, "Bi 6s": 0.034, "Bi 6p": 0.34, "Sb 5s": 0.014, "Sb 5p": 0.21}}, "ground_state": {"method": "r²SCAN+rVV10", "program": "our DFT code", "energy_above_hull_meV_per_atom": 0, "magnetic_order": "antiferromagnetic"}, "notes_on_the_results": {"notes": ["Part of Eu 5d lies far down, among the s bands, which pull its lower mark down to −10.3 eV, and can pull its centre too, which comes out at −3.38 eV, so neither is given as a value.", "Within 1.5 eV of the Fermi level the density of states, per eV and atom and averaged over about 0.1 eV, is highest (8.38) at −0.45 eV. It stays above half of that from −0.58 to −0.33 eV. Within 1.5 eV of the Fermi level it is lowest (0.39) at +0.25 eV.", "The remaining notes are on the crystal's structure and ground state.", "r²SCAN puts europium's filled 4f states too high, which often closes a gap. In that functional the crystal's electrons nearly fill whole bands, so the real one may well be a semiconductor.", "r²SCAN+rVV10 can choose the wrong magnetic order in a metal."]}, "run_times": {"this_property": ["Our DFT code, r²SCAN+rVV10 single point with density of states (12 atoms, 128 k-points, 960-point k-mesh for the density of states, spin-polarised): 2.1 min on 16 vCPUs (Intel Xeon)."]}}